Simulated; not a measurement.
{"formula": "Ca3Al2O6", "space_group": "I4/mmm", "property": "point defect", "of": {"defect": "Ca vacancy", "site": ["Ca", "4e", 0, 0, 0.1829]}, "method": {"name": "r²SCAN supercell at one k-point, searched from several starting structures in PBEsol, corrected for its size, and set against HSE06's band edges", "program": "VASP 6.6.1, with our DFT code for the band edges and the permittivity, and pydefect 0.10.1 for the correction", "known_error": "This sort of defect wasn't checked systematically, but donors' levels deeper than 0.1 eV were 0.4 eV from measured ones on average, and anion vacancies' 0.6 eV, and localised holes were up to 0.8 eV too deep; formation energies were 0.5 eV off for Schottky and Frenkel pairs, nearly all in halides, and a like calculation of neutral oxygen vacancies was 0.8 eV off."}, "notes": ["The remaining notes are on the crystal's structure and ground state.", "The gap in r²SCAN is typically 20 to 30% too narrow, by our tests."], "caution": "Some of these results are doubtful; see the notes after them.", "values": {"host_band_gap_eV": 4.21, "stable_charges": [0, -1, -2], "further_charges_may_be_stable": true, "transition_levels": [{"charges": "0/-1", "above_valence_band_eV": null, "below_conduction_band_eV": null}, {"charges": "-1/-2", "above_valence_band_eV": 0.84, "below_conduction_band_eV": 3.37, "kind": "hole localised at the defect"}], "formation_energy_with_fermi_level_at_valence_band_top_eV": {"0": null, "-1": 3.43, "-2": 4.27}, "formation_energy_with_fermi_level_in_mid_gap_eV": 0.06, "growth_for_these_energies": {"favours_the_defect": "most", "chemical_potentials_from_elements_at_0_K_eV": {"Ca": -5.34}, "in_equilibrium_with": ["the phases into which the crystal would decompose, in its place", "O₂ gas at 1000 K and 1 bar", "solid CaO from the Materials Project"]}, "opposite_growth": {"chemical_potentials_from_elements_at_0_K_eV": {"Ca": -0.88}, "in_equilibrium_with": ["the phases into which the crystal would decompose, in its place", "solid CaO from the Materials Project", "solid Ca₂Al₂O₅ from the Materials Project", "solid CaAl₂ from the Materials Project"], "adds_to_formation_energy_eV": 4.46}, "unpaired_electrons": {"-1": 1, "-2": 0}}, "structure": {"cell": {"a": 3.655, "c": 18.892}, "sites": [["Ca", "2a", 0, 0, 0], ["Ca", "4e", 0, 0, 0.1829], ["Al", "4e", 0, 0, 0.3975], ["O", "4e", 0, 0, 0.3031], ["O", "8g", 0, 0.5, 0.0832]], "relaxed_in": "r²SCAN", "starting_structure": "a calculated one from the Open Quantum Materials Database"}, "ground_state": {"method": "r²SCAN", "program": "our DFT code", "energy_above_hull_meV_per_atom": 42, "magnetic_order": "none"}, "notes_on_the_results": {"notes": ["Charges from +2 to −2 were calculated, in a supercell of 99 atoms whose images lie 11.0 Å apart. There, at one mean-value k-point, away from Γ, VASP relaxed 31 defect structures with PBEsol, and then, with r²SCAN, the best at each charge that the defect held. A relaxation stops, often at its first step in the second functional, once it is predicted to gain under 4 meV more in the first or 8 meV in the second, and that gain is counted. One that runs out of steps may have up to 50 meV left. The size correction (after Kumagai and Oba) uses a static permittivity of 12.1 to 17.3 by axis. Of two sites it is on the one that is lowest at a charge of −2, by 0.68 eV in PBEsol. Its other charges were started only there, and on another site its levels may differ.", "Aligned by the mean electrostatic potential, HSE06's valence-band top lies 0.82 eV below r²SCAN's, and its conduction-band bottom 0.18 eV above r²SCAN's, whose gap is 3.21 eV with the supercell's settings. Unless it is said below, a deep level stays put while those edges move, so its depth changes by that edge's shift.", "The level (0/−1) isn't given: a further hole may well be held like the one before it, but this method can't show how deeply. At the level (−1/−2) the hole is localised on a single O (one with 2 Al and 3 Ca neighbours). Its energy is taken from the orbital that it empties, in the distorted cell with that orbital filled, since r²SCAN would spread it out, and moves with the valence-band top from r²SCAN to HSE06. In our tests holes that spread this far over their neighbours came out 0.2 to 0.3 eV too deep in a cell of the usual size. It isn't known whether the defect can turn positive.", "At a charge of −2, its 9 nearest O (at first 2.27 to 2.62 Å away) move about 0.15 Å outwards. At a charge of −1 the defect has the localised hole. 48% of its orbital is on one O, with 36% in all on four more O nearby. The first O's 2 bonds to Al, of 1.84 Å, lengthen by 0.04 Å, and its 3 bonds to Ca, of 2.36 to 2.58 Å, lengthen by between 0.02 and 0.14 Å.", "These energies put the crystal 42 meV per atom above its competing phases of other formulas, so it is taken as level with them, which narrows the chemical potentials' range or fixes them.", "The following capture's numbers are only for information, and aren't settled, since the carrier is loosely trapped, and in GaN such a one's emission came out 0.8 eV too low. At a charge of −1 the defect can capture an electron from the conduction-band bottom, which frees 3.37 eV. The atoms then move, by 1.4 amu^½ Å in mass-weighted distance, and give 0.92 eV to phonons, so the emission peaks at 2.45 eV. Of that relaxation, 0.39 eV is the correction for the cell's size, mostly for the ions' polarisation beyond it. The motion and its forces are only those within the cell. By the forces that set off that motion, the phonons' mean energy is 68 meV, and so the Huang–Rhys factor is 13. That makes the band 0.59 eV wide at half its height in the cold, and 0.63 eV at 300 K. The two states' parabolas cross 1.6 eV up, which is the classical barrier to capture without light. Any error in HSE06's gap passes into these energies.", "At a charge of +2 at least one starting structure didn't settle, or rearranged the whole cell, and is left out. At a charge of 0 or above, the vacancy's holes can bond the anions around it in many ways. So further starting structures brought those anions together, or moved one towards the empty site. The most promising new structures, if any, were also relaxed in r²SCAN, and count where it finds them clearly lower. A still lower one isn't ruled out.", "Whether the perfect crystal traps a hole as deeply isn't known.", "These numbers aren't settled, and are only for information. With the Fermi level at the valence-band top, the formation energy came out at 3.37 eV or less at a charge of 0. A bound isn't a run's energy, but that of the next charge with a weakly bound carrier added.", "O₂ is taken as no richer than at 1000 K and 1 bar, and all else is at 0 K. With the Fermi level less than 2.07 eV below the conduction-band bottom its energy is below zero, so it would form until it had pushed the Fermi level back.", "HSE06 often makes so wide a gap too narrow, by a few tenths of an eV or, in the widest, by over 2 eV, so levels may lie further from one edge or both than is given, and one just inside the true gap may be missed. The edges' error also passes into the formation energies of charged states, and of those with a shallow or localised carrier."]}, "run_times": {"this_property": ["Our DFT code, r²SCAN single point (11 atoms, 100 k-points): 6 s on 4 vCPUs (Intel Xeon Platinum 8488C).", "Our DFT code, HSE06 single point with band energies (11 atoms, 49 k-points, bands at 1 k-point): 10 s on 16 vCPUs (AMD EPYC).", "Our DFT code, r²SCAN single point with band energies (11 atoms, 144 k-points, bands at 4 k-points): 5 s on 4 vCPUs (Intel Xeon 6975P-C).", "Our DFT code, r²SCAN DFPT Γ-point phonons, permittivity and Born charges with their ground state (11 atoms, 100 k-points, further k-points of its own for the field's response): 15 s on 16 vCPUs (AMD EPYC).", "pydefect, finite-size charge corrections, 29 runs: 2 to 5 s each on 4 vCPUs, summing to 77 s.", "Its runs, timed or not, include those on the perfect crystal, and any on an element, but not those behind its hull of competing phases."]}}